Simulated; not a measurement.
{"formula": "Sb2AsS4Cl", "space_group": "C2/m", "property": "Mössbauer parameters", "of": {"nucleus": "121Sb"}, "method": {"name": "r²SCAN+rVV10", "program": "dft", "known_error": "In our tests its isomer shifts missed 16 measured ones by 0.5 mm/s on average, and its quadrupole couplings missed 83 measured ones of various elements, three of them Sb's, by 10% in the median."}, "notes": ["The parameters are for atoms at rest. Velocities are for the γ ray of 37.13 keV. The coupling is eQVzz, for the ground level's tabulated quadrupole moment Q of −543 mb (Stone, IAEA, INDC(NDS)-0833, 2021). A site's number counts its element's sites in the structure's order.", "The isomer shift is against InSb, from the density at the nucleus by a straight line that is fitted to the measured shifts of 16 sites. In our tests that line put InSb itself at +0.47 mm/s, and not at zero. How well it ranks similar crystals hasn't been tested.", "Spin–orbit coupling is left out, which can move the gradients at and beside Sb. In our tests it moved some heavy elements' by next to nothing, and Bi's in Bi₂Se₃ by over half.", "The remaining notes are on the crystal's structure and ground state.", "Without spin–orbit coupling, a narrow gap in r²SCAN+rVV10 of a compound of Sb, Te, Hg or Tl can be too wide as well as too narrow."], "structure": {"cell": {"a": 20.111, "b": 3.768, "c": 11.553, "beta": 119.38}, "sites": [["Sb", "4i", 0.0429, 0, 0.2686], ["Sb", "4i", 0.2967, 0, 0.4049], ["As", "4i", 0.3389, 0, 0.0629], ["S", "4i", 0.0979, 0, 0.5159], ["S", "4i", 0.2028, 0, 0.8511], ["S", "4i", 0.3196, 0, 0.635], ["S", "4i", 0.4611, 0, 0.2843], ["Cl", "4i", 0.1039, 0, 0.035]], "relaxed_in": "r²SCAN+rVV10", "starting_structure": "a calculated one from the Open Quantum Materials Database"}, "values": {"sites": {"Sb1": {"isomer_shift_mm_per_s": -6.13, "quadrupole_coupling_mm_per_s": 8.61, "Vzz_1e21_V_per_m2": -19.6, "asymmetry": 0.26, "Vzz_axis": "at 33° to its shortest bond (to S)"}, "Sb2": {"isomer_shift_mm_per_s": -6.16, "quadrupole_coupling_mm_per_s": 9.07, "Vzz_1e21_V_per_m2": -20.7, "asymmetry": 0.11, "Vzz_axis": "at 16° to its shortest bond (to S)"}}, "mean_isomer_shift_mm_per_s": -6.14}, "ground_state": {"method": "r²SCAN+rVV10", "program": "dft", "energy_above_hull_meV_per_atom": 50, "magnetic_order": "none"}, "notes_on_the_results": {"notes": ["By Löwdin's projections, Sb1's valence shell holds 1.87 s and 2.33 p electrons, of which the p orbital along the axis of Vzz holds 0.87 electrons, and the two across it 0.73 each on average; Sb2's valence shell holds 1.87 s and 2.37 p electrons, of which the p orbital along the axis of Vzz holds 0.88 electrons, and the two across it 0.74 each on average. These counts move charge from anions to cations, so they compare only between sites with like neighbours, and to about 0.03 electron. In our tests an imbalance of under 0.2 electron followed the gradient poorly. In a few test crystals an s electron was worth about −19 mm/s of shift, and a p electron +1."]}, "run_times": {"this_property": ["r²SCAN+rVV10 single point with electric field gradients (16 atoms, 120 k-points): 40 s on 16 vCPUs (Intel Xeon).", "r²SCAN+rVV10 single point (16 atoms, 120 k-points): 20 s on 16 vCPUs (Intel Xeon).", "Together these used 16 vCPU-minutes."]}}